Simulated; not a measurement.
{"formula": "SrCN2", "space_group": "R-3m", "property": "band gap under pressure", "method": {"name": "r²SCAN, from cells of slightly less and more volume with the shape and atoms relaxed, at 0 K", "program": "dft", "known_error": "In our tests of r²SCAN on nine mostly stiff crystals without moments, the gap's dE/d ln V was on average 1.0 eV from the measured one and its dE/dP 7 meV per GPa, though a soft crystal's error per GPa can be many times that."}, "notes": ["The remaining notes are on the crystal's structure and ground state.", "The gap in r²SCAN is typically 20 to 30% too narrow, by our tests."], "values": {"gap_slope_with_pressure_meV_per_GPa": 45.4, "gap_slope_with_log_volume_eV": -2.7, "least_direct_gap_slope_with_log_volume_eV": -3.5, "hydrostatic_bulk_modulus_GPa": 59.5}, "structure": {"cell": {"a": 3.972, "c": 15.096}, "sites": [["Sr", "3a", 0, 0, 0], ["C", "3b", 0, 0, 0.5], ["N", "6c", 0, 0, 0.4185]], "relaxed_in": "r²SCAN", "starting_structure": "a measured one from the Crystallography Open Database"}, "ground_state": {"method": "r²SCAN", "program": "dft", "energy_above_hull_meV_per_atom": 0, "band_gap_eV": 3.55, "magnetic_order": "none"}, "notes_on_the_results": {"notes": ["With 2% less and more volume (steps of 0.02 in ln V), and the shape and atoms relaxed, the pressure changes by +1.24 and −1.14 GPa, which is a bulk modulus of 59.5 GPa. Each 1% of volume changes a by 0.44% and c by 0.11%.", "The r²SCAN gap changes by +54 meV when squeezed and by −54 meV when stretched, so dE/d ln V is −2.70 eV and dE/dP is 45.4 meV per GPa.", "The least direct gap changes by +70 meV when squeezed and by −70 meV when stretched, so its dE/d ln V is −3.50 eV and its dE/dP is 58.8 meV per GPa."]}, "run_times": {"this_property": ["r²SCAN relaxation in a fixed cell, 5 runs (4 atoms, 675 k-points): from 6 s (3 steps) to 10 s (2 steps) on 4 vCPUs (AMD EPYC), summing to 43 s.", "r²SCAN single point with band energies, 3 runs (4 atoms, 196 k-points): from 2 s (bands at 50 k-points) to 4 s (bands at 52 k-points) on 4 vCPUs (AMD EPYC), summing to 10 s.", "Together these used 3.5 vCPU-minutes."]}}